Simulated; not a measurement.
{"material": "A free film of polar orthorhombic (Pca2₁) ZrO2 with (111) faces, 6 layers of cations thick, at its crystal's own lattice, with 1 × (OH⁻ added on the polarisation's positive face and H⁺ added on its negative one) in the cell, doped with 1 × (1 La for Zr and 1 interstitial H) in the cell", "series": ["A free film of ZrO2, 6 layers of cations thick, with 4 in each, at its crystal's own lattice, doped with 1 × (1 La for Zr and 1 interstitial H) in the cell. What changes is the phase and its face.", "A free film of a compound in the phase polar orthorhombic (Pca2₁) with (111) faces, 6 layers of cations thick, at its crystal's own lattice, with 1 × (OH⁻ added on the polarisation's positive face and H⁺ added on its negative one) in the cell, doped with 1 × (1 La for the host's cation and 1 interstitial H) in the cell. What changes is the compound.", "A free film of polar orthorhombic (Pca2₁) ZrO2 with (111) faces, 6 layers of cations thick, at its crystal's own lattice, with 1 × (OH⁻ added on the polarisation's positive face and H⁺ added on its negative one) in the cell, doped with 1 × (a dopant's neutral group) in the cell. What changes is the dopant."], "method": "Plane-wave PAW DFT in VASP 6.6.1, with static nuclei and a 600 eV cutoff, on a neutral periodic film of Zr23LaO49H3 with 14 Å of vacuum and a dipole correction. It was cut from the crystal's r²SCAN+rVV10 structure (indexed on a cell of 5.273, 5.062 and 5.085 Å at 90.0°, 90.0° and 90.0°), with a face of 7.175 × 7.310 Å at 60.8°. Energies are on a 1×2 k-mesh that is shifted off Γ. Levels are on a 2×2 one with Γ, which can miss a band's edge, and so are HSE06's energies, as differences from r²SCAN+rVV10's. One-shot HSE06 is HSE06's energy and levels on r²SCAN+rVV10's orbitals, without self-consistency. There is no vibrational energy, substrate or electrode. The cell has 24 cation sites, 4 in each layer, so the dopants aren't dilute. At each depth the learned potential PET-MAD, with an electrostatic term of ours, searched their sites and surroundings, from the undoped film's r²SCAN+rVV10 structure. The dopants stay in the named layers of cations, or for an anion beside them, and anything that only balances their charge may lie about a layer further. The middle is only 2 layers under a face's, so it isn't the bulk. It is both central layers, which dopants may share, so the sign of the vacuum's step there can depend on which the search took. The faces' water and hydroxyls start as in the undoped film. Their protons may move, and their O may be replaced or taken, but they weren't otherwise searched again. A vacancy is the undoped film's site that ends empty, so one at an adsorbed water's or hydroxyl's place means that this has filled the vacancy in the lattice. r²SCAN+rVV10 relaxed the lowest few, with every atom free and steps from PET-MAD, and the other functionals' values are single points on the lowest that keeps the phase, or failing that the lowest. For the solution energy the undoped film takes up 1 cation of hexagonal La2O3 and 0.5 H2O and gives off 1 cation of monoclinic ZrO2, with molecules as free ones at 0 K. By our own mark, a doped film keeps its phase if the bonds of the half of its cations that lie furthest from the dopants are, as vectors, within 0.16 Å of the undoped film's on average.", "known_errors": ["r²SCAN+rVV10's segregation energies, against 4 estimated from annealed surfaces (Y in ZrO2 and Al2O3, Ca in MgO and Mg in Al2O3): 143% off on average (our mark is 50%), and 3 are too large in size; 4 of 4 have the right sign. This missed our marks. Their trends across dopants, and the solution energies, are unchecked.", "The crystals' ionisation energies in HSE06, one-shot or self-consistent, against 9 from photoemission on oxides and GaN: 7% off on average (our mark is 10%), and 3 are too large in size; the changes between them are 71% off (mark 50%), and 24 of 27 go the right way. This missed our marks.", "A search with twice the effort, from another seed, found a lower form, by over 0.05 eV a cell, in 3 of 35 of the dopants' depths that keep their phase. The largest gain was 1.05 eV a cell, or 70% of their mean solution energy.", "With hydrogen on the faces, the levels depend on which of several nearly tied arrangements is lowest. In 33 of our first 94 watered films with several forms, those within 0.1 eV of each other differed by over 0.5 eV in the vacuum's step, and by up to 1.9 eV, or 30% of an ionisation energy.", "In PBEsol, Quantum ESPRESSO's energies for each area differ from VASP's by 1.1% on average, in 82 of our bare films.", "On average over the 319 of our bare ZrO2 films that had both, one-shot HSE06 differs from self-consistent HSE06 by 0.2% in the energy for each area, +0.05 eV (+0.6%) in the ionisation energy and +0.12 eV (+2.4%) in the gap.", "A dopant's own empty level may be further off. One-shot gaps are wider than self-consistent ones by 10% in TiO2, 32% in CeO2, and within 5% of them in our other compounds that had both.", "A doped film often has several nearly tied forms, and which is lowest can change the vacuum's step by 1 eV, or as much as its whole size."], "thickness_at_the_crystal's_density_nm": 1.78, "the_polarisation's_positive_face": "bottom", "segregation_energy_eV_per_La": {"about": "The film's energy with the dopants there, over that with them in its middle.", "in the top layer": {"r²SCAN+rVV10": -2.09, "r²SCAN": -2.069, "PBEsol": -1.896, "LDA": -1.938, "one-shot HSE06": -2.08, "methods_agree_on_the_sign": "yes"}, "in the bottom layer": {"r²SCAN+rVV10": -2.397, "r²SCAN": -2.396, "PBEsol": -2.3, "LDA": -2.404, "one-shot HSE06": -2.573, "methods_agree_on_the_sign": "yes"}}, "about_the_edges": "Against the vacuum beside each face. The film's own edges are its last filled and first empty levels, wherever in the film they lie.", "the_undoped_film's_own_edges_eV": {"r²SCAN+rVV10": {"top": {"ionisation_energy": 6.09, "electron_affinity": 2.02}, "bottom": {"ionisation_energy": 6.53, "electron_affinity": 2.46}, "gap": 4.08}, "one-shot HSE06": {"top": {"ionisation_energy": 6.86, "electron_affinity": 1.54}, "bottom": {"ionisation_energy": 7.3, "electron_affinity": 1.99}, "gap": 5.31}}, "about_the_sites": "Coordinations are Hoppe's effective ones, with their weighted bond lengths, and charges are Bader's.", "with_the_dopants": {"in the top layer": {"search": "PET-MAD relaxed 908 starts, of which 0 left the phase, and r²SCAN+rVV10 relaxed 3. Of PET-MAD's starts, 3 came from the forms that like dopants or hosts take. The others ended +0.02 and +0.08 eV from this one.", "r²SCAN+rVV10_change_in_the_bonds_far_from_them_A": 0.0, "that_change_in_each_layer_from_the_top_A": [0.36, 0.08, 0.02, 0.01, 0.0, 0.0], "solution_energy_eV_per_La": {"r²SCAN+rVV10": -1.772, "r²SCAN": -1.687, "PBEsol": -1.644, "LDA": -1.937, "one-shot HSE06": -1.641, "methods_agree_on_the_sign": "yes"}, "change_from_the_undoped_film_in_the_top's_vacuum_over_the_bottom's_eV": {"r²SCAN+rVV10": -1.0, "r²SCAN": -0.99, "PBEsol": -0.96, "LDA": -0.97}, "the_film's_own_edges_eV": {"r²SCAN+rVV10": {"top": {"ionisation_energy": 5.1, "electron_affinity": 1.08}, "bottom": {"ionisation_energy": 6.53, "electron_affinity": 2.51}, "gap": 4.02}, "one-shot HSE06": {"top": {"ionisation_energy": 5.86, "electron_affinity": 0.69}, "bottom": {"ionisation_energy": 7.3, "electron_affinity": 2.13}, "gap": 5.16}}, "r²SCAN+rVV10_sites": [{"what": "La", "depth_under_the_top_layer_A": -0.33, "coordination": 6.5, "bond_A": 2.452, "bader_charge_e": 2.2}, {"what": "H", "depth_under_the_top_layer_A": -1.68, "distances_to_those_before_A": [4.33]}]}, "in the middle": {"search": "PET-MAD relaxed 642 starts, of which 1 left the phase, and r²SCAN+rVV10 relaxed 3. Of PET-MAD's starts, 1 came from the forms that like dopants or hosts take. The others ended +0.03 and +0.10 eV from this one.", "r²SCAN+rVV10_change_in_the_bonds_far_from_them_A": 0.02, "that_change_in_each_layer_from_the_top_A": [0.02, 0.07, 0.23, 0.1, 0.02, 0.01], "solution_energy_eV_per_La": {"r²SCAN+rVV10": 0.318, "r²SCAN": 0.382, "PBEsol": 0.252, "LDA": 0.001, "one-shot HSE06": 0.439, "methods_agree_on_the_sign": "too close to tell"}, "change_from_the_undoped_film_in_the_top's_vacuum_over_the_bottom's_eV": {"r²SCAN+rVV10": 0.16, "r²SCAN": 0.17, "PBEsol": 0.13, "LDA": 0.13}, "the_film's_own_edges_eV": {"r²SCAN+rVV10": {"top": {"ionisation_energy": 6.24, "electron_affinity": 2.12}, "bottom": {"ionisation_energy": 6.52, "electron_affinity": 2.4}, "gap": 4.12}, "one-shot HSE06": {"top": {"ionisation_energy": 7.0, "electron_affinity": 1.66}, "bottom": {"ionisation_energy": 7.28, "electron_affinity": 1.94}, "gap": 5.34}}, "r²SCAN+rVV10_sites": [{"what": "La", "depth_under_the_top_layer_A": 6.03, "coordination": 7.1, "bond_A": 2.4, "bader_charge_e": 2.16}, {"what": "H", "depth_under_the_top_layer_A": 7.44, "distances_to_those_before_A": [3.87]}]}, "in the bottom layer": {"search": "PET-MAD relaxed 972 starts, of which 0 left the phase, and r²SCAN+rVV10 relaxed 3. Of PET-MAD's starts, 2 came from the forms that like dopants or hosts take. The others ended +0.00 and +0.11 eV from this one.", "r²SCAN+rVV10_change_in_the_bonds_far_from_them_A": 0.0, "that_change_in_each_layer_from_the_top_A": [0.0, 0.0, 0.01, 0.02, 0.08, 0.36], "solution_energy_eV_per_La": {"r²SCAN+rVV10": -2.079, "r²SCAN": -2.013, "PBEsol": -2.048, "LDA": -2.404, "one-shot HSE06": -2.134, "methods_agree_on_the_sign": "yes"}, "change_from_the_undoped_film_in_the_top's_vacuum_over_the_bottom's_eV": {"r²SCAN+rVV10": 0.62, "r²SCAN": 0.62, "PBEsol": 0.61, "LDA": 0.64}, "the_film's_own_edges_eV": {"r²SCAN+rVV10": {"top": {"ionisation_energy": 6.3, "electron_affinity": 2.02}, "bottom": {"ionisation_energy": 6.12, "electron_affinity": 1.84}, "gap": 4.28}, "one-shot HSE06": {"top": {"ionisation_energy": 7.05, "electron_affinity": 1.55}, "bottom": {"ionisation_energy": 6.87, "electron_affinity": 1.37}, "gap": 5.5}}, "r²SCAN+rVV10_sites": [{"what": "La", "depth_under_the_top_layer_A": 15.11, "coordination": 6.0, "bond_A": 2.429, "bader_charge_e": 2.19}, {"what": "H", "depth_under_the_top_layer_A": 17.33, "distances_to_those_before_A": [4.11]}]}}, "r²SCAN+rVV10_structure_with_the_dopants_in_the_bottom_layer": {"cell_A": [[7.175, 0.0, 0.0], [3.572, 6.378, 0.0], [0.0, 0.0, 33.4]], "fractional_positions": {"H": "0.6233 0.6221 0.7906; 0.2476 0.9372 0.2386; 0.5463 0.7342 0.2094", "O": "0.5767 0.5768 0.7676; 0.0671 0.2808 0.7560; 0.6371 0.1792 0.7491; 0.1213 0.6541 0.7486; 0.4732 0.9549 0.7354; 0.9981 0.0024 0.7114; 0.4606 0.5042 0.7015; 0.8396 0.5870 0.7003; 0.2622 0.2694 0.6767; 0.7286 0.9643 0.6670; 0.3156 0.8633 0.6636; 0.8027 0.3107 0.6605; 0.1320 0.6552 0.6445; 0.6585 0.6788 0.6228; 0.1233 0.1819 0.6133; 0.5079 0.2678 0.6110; 0.9157 0.9533 0.5871; 0.3812 0.6574 0.5792; 0.9766 0.5460 0.5753; 0.4635 0.9957 0.5714; 0.7911 0.3386 0.5558; 0.3201 0.3619 0.5341; 0.7820 0.8616 0.5239; 0.1632 0.9556 0.5221; 0.5713 0.6352 0.4988; 0.0387 0.3450 0.4907; 0.6381 0.2275 0.4864; 0.1234 0.6800 0.4824; 0.4510 0.0227 0.4672; 0.9801 0.0473 0.4453; 0.4432 0.5440 0.4351; 0.8178 0.6414 0.4338; 0.2310 0.3174 0.4105; 0.7027 0.0220 0.4011; 0.3000 0.9122 0.3969; 0.7822 0.3647 0.3935; 0.1133 0.7081 0.3802; 0.6391 0.7296 0.3542; 0.1004 0.2325 0.3466; 0.4759 0.3227 0.3456; 0.9133 0.9988 0.3204; 0.9749 0.5914 0.3134; 0.3790 0.6782 0.3089; 0.4353 0.0454 0.3028; 0.8002 0.4145 0.2734; 0.2445 0.4313 0.2570; 0.7939 0.8639 0.2545; 0.1057 0.0261 0.2525; 0.4724 0.7465 0.2341", "Zr": "0.3080 0.3176 0.7338; 0.3141 0.7913 0.7269; 0.8023 0.3335 0.7265; 0.8016 0.8633 0.7253; 0.9928 0.9947 0.6433; 0.9773 0.4846 0.6421; 0.4732 0.5309 0.6385; 0.4598 0.0231 0.6348; 0.6530 0.6739 0.5551; 0.6417 0.1633 0.5518; 0.1305 0.2182 0.5495; 0.1210 0.7056 0.5465; 0.3125 0.3585 0.4663; 0.3020 0.8472 0.4629; 0.7919 0.9022 0.4609; 0.7791 0.3900 0.4577; 0.9731 0.0420 0.3774; 0.9626 0.5339 0.3760; 0.4510 0.5842 0.3713; 0.4428 0.0741 0.3679; 0.6454 0.7296 0.2874; 0.1153 0.2754 0.2857; 0.0968 0.7519 0.2798", "La": "0.6175 0.2313 0.2759"}}, "run_times": ["a crystal's r²SCAN+rVV10 relaxation in VASP, with steps from PET-MAD, 2 runs (12 atoms): 274 to 1,361 s each on 16 vCPUs (AMD EPYC).", "a search of the faces with the learned potential PET-MAD, 4 runs (72 to 75 atoms): 209 to 513 s each on 16 vCPUs (AMD EPYC, Intel Xeon).", "a film's r²SCAN+rVV10 relaxation in VASP, with steps from PET-MAD, 12 runs (75 to 76 atoms): 1,007 to 2,020 s each on 16 vCPUs (AMD EPYC, Intel Xeon).", "a search of the dopants' sites with the learned potential PET-MAD, 16 runs (76 atoms): 225 to 1,009 s each on 32 vCPUs (AMD EPYC, Intel Xeon).", "a search of the dopants' sites with the learned potential PET-MAD, 3 runs (76 atoms): 23 to 165 s each on 8 vCPUs (AMD EPYC, Intel Xeon).", "a film's single points in VASP, in r²SCAN+rVV10, r²SCAN, PBEsol and the LDA, with Bader's charges by critic2, 4 runs (75 to 76 atoms): 1,799 to 2,575 s each on 16 vCPUs (AMD EPYC).", "a film's one-shot HSE06 single point in VASP, after one in r²SCAN+rVV10, 4 runs (75 to 76 atoms): 1,420 to 2,446 s each on 32 vCPUs (AMD EPYC, Intel Xeon).", "a crystal's single points in VASP, in r²SCAN+rVV10, r²SCAN, PBEsol and the LDA, with Bader's charges by critic2, 2 runs (5 to 12 atoms): 186 to 209 s each on 8 vCPUs (AMD EPYC, Intel Xeon).", "a crystal's one-shot HSE06 single point in VASP, after one in r²SCAN+rVV10, 3 runs (5 to 12 atoms): 155 to 297 s each on 8 vCPUs (AMD EPYC).", "a crystal's r²SCAN+rVV10 relaxation in VASP, with steps from PET-MAD (5 atoms): 461 s on 8 vCPUs (AMD EPYC).", "a crystal's single points in VASP, in r²SCAN+rVV10, r²SCAN, PBEsol and the LDA, with Bader's charges by critic2 (12 atoms): 179 s on 16 vCPUs (AMD EPYC).", "a molecule's r²SCAN+rVV10 relaxation in VASP, and its single points in the other functionals (3 atoms): 457 s on 16 vCPUs (AMD EPYC)."]}